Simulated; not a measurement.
{"formula": "Li2SrSnSe4", "space_group": "I-42m", "property": "band gap", "method": {"name": "HSE06, without phonons or spin–orbit coupling, but for the values that name the coupling", "program": "dft", "known_error": "In our tests on 150 semiconductors to which it gave 1 to 4 eV, HSE06 missed the measured gap by 0.3 eV on average, and was up to about 1 eV too narrow in ionic ones."}, "notes": ["The change that spin–orbit coupling makes to the gap is from HSE06 made self-consistent with it.", "Coordinates of k are in the reciprocal axes of the conventional cell."], "values": {"band_gap_eV": 2.61, "gap_type": "direct", "valence_top_at": "zone-boundary point k = (0, 0, 1)", "conduction_bottom_at": "zone-boundary point k = (0, 0, 1)", "least_direct_gap_eV": 2.61, "band_gap_with_spin_orbit_eV": 2.6, "least_direct_gap_with_spin_orbit_eV": 2.6}, "structure": {"cell": {"a": 7.02, "c": 8.184}, "sites": [["Li", "4d", 0, 0.5, 0.25], ["Sr", "2a", 0, 0, 0], ["Sn", "2b", 0, 0, 0.5], ["Se", "8i", 0.2089, 0.2089, 0.3242]], "relaxed_in": "r²SCAN+rVV10", "starting_structure": "a calculated one, made by putting other elements into a structure from the Materials Project or the Crystallography Open Database and relaxing it with the learned potential PET-OMat"}, "ground_state": {"method": "r²SCAN+rVV10", "program": "dft", "energy_above_hull_meV_per_atom": 0, "band_gap_eV": 2.05, "band_gap_with_spin_orbit_eV": 2.05, "magnetic_order": "none"}, "run_times": {"this_property": ["HSE06 single point with band energies (8 atoms, 75 k-points, bands at 4 k-points): 29 s on 16 vCPUs (Intel Xeon).", "HSE06 single point (8 atoms, 16 k-points): 12 s on 16 vCPUs (Intel Xeon).", "HSE06+SOC single point (8 atoms, 16 k-points): 45 s on 16 vCPUs (Intel Xeon).", "Together these used 23 vCPU-minutes."]}}